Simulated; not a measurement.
{"series": "Ions by the loss of X from CoHX, in the gas", "what_changes": "the ligand X", "about": "These values are gathered from the members' own records, and the series may have further members that aren't given here. A pair of members is compared in the methods that have both. The methods disagree on it if two put it in opposite orders, each by more than any stated margin, and it's otherwise too close to tell if one is within that margin. Signs are counted likewise. A percentage is null where the mean size is within the margin. Agreement between methods doesn't show that they're right.", "quantities": [{"quantity": "the threshold at 0 K of dissociative attachment, with the electron on what is lost, in eV", "methods_and_checks": ["A threshold is the least energy that an electron has to bring for the parts at rest, with no barrier or resonance calculated, and a negative one means that the step gives out energy. Single points in PySCF, in a triple-zeta basis with diffuse functions (quadruple zeta for CCSD(T)), on ωB97X-D3(BJ) structures, with a shared spin–orbit shift and, unless the value is vertical, zero-point energy. A member may never have been made. Each ion has the lowest form that any start reached. Other isomers weren't searched for, and may lie lower. Thresholds of attachment aren't checked against measurements."], "members": [{"member": "e⁻ + Co(MeCp)H → CoH + MeCp⁻ (X = MeCp, methylcyclopentadienyl)", "note": "ωB97M-V is 0.45 eV from CCSD(T) for this value, so the main value is unsure. In the reference determinant of CCSD(T), CoH is a mixture of spins (⟨S²⟩ is 2.36, against 2.00 for a pure triplet), which makes CCSD(T) and B2GP-PLYP-D3(BJ) less sure. Its own record has more doubts.", "ωB97M-V": 1.51, "PBE0-D3(BJ)": 1.63, "r²SCAN-D4": 1.68, "B2GP-PLYP-D3(BJ)": 2.01, "CCSD(T)": 1.96}, {"member": "e⁻ + Co(EtCp)H → CoH + EtCp⁻ (X = EtCp, ethylcyclopentadienyl)", "note": "ωB97M-V is 0.45 eV from CCSD(T) for this value, so the main value is unsure. In the reference determinant of CCSD(T), CoH is a mixture of spins (⟨S²⟩ is 2.36, against 2.00 for a pure triplet), which makes CCSD(T) and B2GP-PLYP-D3(BJ) less sure. Its own record has more doubts.", "ωB97M-V": 1.47, "PBE0-D3(BJ)": 1.58, "r²SCAN-D4": 1.62, "B2GP-PLYP-D3(BJ)": 1.96, "CCSD(T)": 1.92}, {"member": "e⁻ + CoH2 → CoH + H⁻ (X = H)", "note": "In the reference determinant of CCSD(T), CoH is a mixture of spins (⟨S²⟩ is 2.36, against 2.00 for a pure triplet), which makes CCSD(T) and B2GP-PLYP-D3(BJ) less sure. In B2GP-PLYP-D3(BJ), CoH slid away from the electronic state that it started in.", "ωB97M-V": 1.59, "PBE0-D3(BJ)": 1.78, "r²SCAN-D4": 1.58, "B2GP-PLYP-D3(BJ)": 2.34, "CCSD(T)": 1.81}, {"member": "e⁻ + CoHF → CoH + F⁻ (X = F)", "note": "In the reference determinant of CCSD(T), CoH is a mixture of spins (⟨S²⟩ is 2.36, against 2.00 for a pure triplet), which makes CCSD(T) and B2GP-PLYP-D3(BJ) less sure. In B2GP-PLYP-D3(BJ), CoH slid away from the electronic state that it started in.", "ωB97M-V": 1.58, "PBE0-D3(BJ)": 1.71, "r²SCAN-D4": 1.65, "B2GP-PLYP-D3(BJ)": 2.15, "CCSD(T)": 1.84}, {"member": "e⁻ + CoHCl → CoH + Cl⁻ (X = Cl)", "note": "In the reference determinant of CCSD(T), CoH is a mixture of spins (⟨S²⟩ is 2.36, against 2.00 for a pure triplet), which makes CCSD(T) and B2GP-PLYP-D3(BJ) less sure. In B2GP-PLYP-D3(BJ), CoH slid away from the electronic state that it started in.", "ωB97M-V": 0.34, "PBE0-D3(BJ)": 0.51, "r²SCAN-D4": 0.39, "B2GP-PLYP-D3(BJ)": 0.95, "CCSD(T)": 0.58}, {"member": "e⁻ + CoH(iPr-amd) → CoH + iPr-amd⁻ (X = iPr-amd, N,N'-diisopropylacetamidinato)", "note": "In the reference determinant of B2GP-PLYP-D3(BJ), CoH is a mixture of spins (⟨S²⟩ is 2.83, against 2.00 for a pure triplet), which makes B2GP-PLYP-D3(BJ) less sure. In B2GP-PLYP-D3(BJ), CoH slid away from the electronic state that it started in.", "ωB97M-V": 1.64, "PBE0-D3(BJ)": 1.79, "r²SCAN-D4": 1.67, "B2GP-PLYP-D3(BJ)": 2.25}], "agreement": {"margin": 0.05, "all methods": {"on_each_member's_sign": {"agree": 6, "disagree": 0}, "on_each_pair's_order": {"agree": 5, "disagree": 6, "too_close_to_tell": 4}}, "PBE0-D3(BJ) against ωB97M-V": {"on_each_member's_sign": {"agree": 6, "disagree": 0}, "on_each_pair's_order": {"agree": 12, "disagree": 0, "too_close_to_tell": 3}, "mean_difference": 0.145, "mean_absolute_difference_as_percent_of_the_mean_size": 10.7, "mean_absolute_difference_in_changes_between_members_as_percent_of_their_mean_size": 8.2}, "r²SCAN-D4 against ωB97M-V": {"on_each_member's_sign": {"agree": 6, "disagree": 0}, "on_each_pair's_order": {"agree": 5, "disagree": 1, "too_close_to_tell": 9}, "mean_difference": 0.0767, "mean_absolute_difference_as_percent_of_the_mean_size": 5.9, "mean_absolute_difference_in_changes_between_members_as_percent_of_their_mean_size": 18.5}, "B2GP-PLYP-D3(BJ) against ωB97M-V": {"on_each_member's_sign": {"agree": 6, "disagree": 0}, "on_each_pair's_order": {"agree": 12, "disagree": 0, "too_close_to_tell": 3}, "mean_difference": 0.588, "mean_absolute_difference_as_percent_of_the_mean_size": 43.4, "mean_absolute_difference_in_changes_between_members_as_percent_of_their_mean_size": 24.1}, "CCSD(T) against ωB97M-V": {"on_each_member's_sign": {"agree": 5, "disagree": 0}, "on_each_pair's_order": {"agree": 4, "disagree": 4, "too_close_to_tell": 2}, "mean_difference": 0.324, "mean_absolute_difference_as_percent_of_the_mean_size": 25.0, "mean_absolute_difference_in_changes_between_members_as_percent_of_their_mean_size": 25.7}}}, {"quantity": "the threshold at 0 K of dissociative ionisation, in eV", "methods_and_checks": ["A threshold is the least energy that an electron has to bring for the parts at rest, with no barrier or resonance calculated, and a negative one means that the step gives out energy. Single points in PySCF, in a triple-zeta basis with diffuse functions (quadruple zeta for CCSD(T)), on ωB97X-D3(BJ) structures, with a shared spin–orbit shift and, unless the value is vertical, zero-point energy. A member may never have been made. Each ion has the lowest form that any start reached. Other isomers weren't searched for, and may lie lower. The check that follows covers only the members that are marked as within it. On 16 measured thresholds of dissociative ionisation (of halomethanes, three hydrides and three carbonyls), ωB97M-V is off by a mean of 0.25 eV (2.1%), which passes the limit of 3% that was set beforehand, as do its trends."], "members": [{"member": "e⁻ + Co(MeCp)H → CoH⁺ + MeCp + 2 e⁻ (X = MeCp, methylcyclopentadienyl)", "ωB97M-V": 11.18, "PBE0-D3(BJ)": 11.13, "r²SCAN-D4": 11.37, "B2GP-PLYP-D3(BJ)": 11.17, "CCSD(T)": 11.52}, {"member": "e⁻ + Co(EtCp)H → CoH⁺ + EtCp + 2 e⁻ (X = EtCp, ethylcyclopentadienyl)", "ωB97M-V": 11.21, "PBE0-D3(BJ)": 11.15, "r²SCAN-D4": 11.38, "B2GP-PLYP-D3(BJ)": 11.19, "CCSD(T)": 11.56}, {"member": "e⁻ + CoH2 → CoH⁺ + H + 2 e⁻ (X = H)", "ωB97M-V": 10.42, "PBE0-D3(BJ)": 10.31, "r²SCAN-D4": 10.45, "B2GP-PLYP-D3(BJ)": 10.35, "CCSD(T)": 10.43}, {"member": "e⁻ + CoHF → CoH⁺ + F + 2 e⁻ (X = F)", "ωB97M-V": 12.98, "PBE0-D3(BJ)": 12.89, "r²SCAN-D4": 13.12, "B2GP-PLYP-D3(BJ)": 13.0, "CCSD(T)": 13.09}, {"member": "e⁻ + CoHCl → CoH⁺ + Cl + 2 e⁻ (X = Cl)", "ωB97M-V": 12.0, "PBE0-D3(BJ)": 11.99, "r²SCAN-D4": 12.15, "B2GP-PLYP-D3(BJ)": 11.96, "CCSD(T)": 12.01}, {"member": "e⁻ + CoH(iPr-amd) → CoH⁺ + iPr-amd + 2 e⁻ (X = iPr-amd, N,N'-diisopropylacetamidinato)", "ωB97M-V": 11.6, "PBE0-D3(BJ)": 11.52, "r²SCAN-D4": 11.65, "B2GP-PLYP-D3(BJ)": 11.74}], "agreement": {"margin": 0.05, "all methods": {"on_each_member's_sign": {"agree": 6, "disagree": 0}, "on_each_pair's_order": {"agree": 14, "disagree": 0, "too_close_to_tell": 1}}, "PBE0-D3(BJ) against ωB97M-V": {"on_each_member's_sign": {"agree": 6, "disagree": 0}, "on_each_pair's_order": {"agree": 14, "disagree": 0, "too_close_to_tell": 1}, "mean_difference": -0.0667, "mean_absolute_difference_as_percent_of_the_mean_size": 0.6, "mean_absolute_difference_in_changes_between_members_as_percent_of_their_mean_size": 4.1}, "r²SCAN-D4 against ωB97M-V": {"on_each_member's_sign": {"agree": 6, "disagree": 0}, "on_each_pair's_order": {"agree": 14, "disagree": 0, "too_close_to_tell": 1}, "mean_difference": 0.122, "mean_absolute_difference_as_percent_of_the_mean_size": 1.1, "mean_absolute_difference_in_changes_between_members_as_percent_of_their_mean_size": 7.5}, "B2GP-PLYP-D3(BJ) against ωB97M-V": {"on_each_member's_sign": {"agree": 6, "disagree": 0}, "on_each_pair's_order": {"agree": 14, "disagree": 0, "too_close_to_tell": 1}, "mean_difference": 0.00333, "mean_absolute_difference_as_percent_of_the_mean_size": 0.4, "mean_absolute_difference_in_changes_between_members_as_percent_of_their_mean_size": 7.9}, "CCSD(T) against ωB97M-V": {"on_each_member's_sign": {"agree": 5, "disagree": 0}, "on_each_pair's_order": {"agree": 9, "disagree": 0, "too_close_to_tell": 1}, "mean_difference": 0.164, "mean_absolute_difference_as_percent_of_the_mean_size": 1.4, "mean_absolute_difference_in_changes_between_members_as_percent_of_their_mean_size": 17.0}}}, {"quantity": "the threshold at 0 K of dissociative attachment, with the electron on what remains, in eV", "methods_and_checks": ["A threshold is the least energy that an electron has to bring for the parts at rest, with no barrier or resonance calculated, and a negative one means that the step gives out energy. Single points in PySCF, in a triple-zeta basis with diffuse functions (quadruple zeta for CCSD(T)), on ωB97X-D3(BJ) structures, with a shared spin–orbit shift and, unless the value is vertical, zero-point energy. A member may never have been made. Each ion has the lowest form that any start reached. Other isomers weren't searched for, and may lie lower. Thresholds of attachment aren't checked against measurements."], "members": [{"member": "e⁻ + Co(MeCp)H → CoH⁻ + MeCp (X = MeCp, methylcyclopentadienyl)", "note": "The methods disagree on the spin of CoH⁻: the doublet is lower in B2GP-PLYP-D3(BJ), by up to 0.23 eV. The relaxed CoH⁻ is taken as the quartet in every method. ωB97M-V is 0.37 eV from CCSD(T) for this value, so the main value is unsure.", "ωB97M-V": 2.61, "PBE0-D3(BJ)": 2.53, "r²SCAN-D4": 2.43, "B2GP-PLYP-D3(BJ)": 2.97, "CCSD(T)": 2.98}, {"member": "e⁻ + Co(EtCp)H → CoH⁻ + EtCp (X = EtCp, ethylcyclopentadienyl)", "note": "The methods disagree on the spin of CoH⁻: the doublet is lower in B2GP-PLYP-D3(BJ), by up to 0.23 eV. The relaxed CoH⁻ is taken as the quartet in every method. ωB97M-V is 0.38 eV from CCSD(T) for this value, so the main value is unsure.", "ωB97M-V": 2.64, "PBE0-D3(BJ)": 2.55, "r²SCAN-D4": 2.44, "B2GP-PLYP-D3(BJ)": 2.99, "CCSD(T)": 3.01}, {"member": "e⁻ + CoH2 → CoH⁻ + H (X = H)", "note": "The methods disagree on the spin of CoH⁻: the doublet is lower in B2GP-PLYP-D3(BJ), by up to 0.23 eV. The relaxed CoH⁻ is taken as the quartet in every method.", "ωB97M-V": 1.85, "PBE0-D3(BJ)": 1.72, "r²SCAN-D4": 1.5, "B2GP-PLYP-D3(BJ)": 2.16, "CCSD(T)": 1.89}, {"member": "e⁻ + CoHF → CoH⁻ + F (X = F)", "note": "The methods disagree on the spin of CoH⁻: the doublet is lower in B2GP-PLYP-D3(BJ), by up to 0.23 eV. The relaxed CoH⁻ is taken as the quartet in every method.", "ωB97M-V": 4.41, "PBE0-D3(BJ)": 4.29, "r²SCAN-D4": 4.18, "B2GP-PLYP-D3(BJ)": 4.8, "CCSD(T)": 4.55}, {"member": "e⁻ + CoHCl → CoH⁻ + Cl (X = Cl)", "note": "The methods disagree on the spin of CoH⁻: the doublet is lower in B2GP-PLYP-D3(BJ), by up to 0.23 eV. The relaxed CoH⁻ is taken as the quartet in every method.", "ωB97M-V": 3.43, "PBE0-D3(BJ)": 3.39, "r²SCAN-D4": 3.21, "B2GP-PLYP-D3(BJ)": 3.76, "CCSD(T)": 3.46}, {"member": "e⁻ + CoH(iPr-amd) → CoH⁻ + iPr-amd (X = iPr-amd, N,N'-diisopropylacetamidinato)", "note": "The methods disagree on the spin of CoH⁻: the doublet is lower in B2GP-PLYP-D3(BJ), by up to 0.23 eV. The relaxed CoH⁻ is taken as the quartet in every method.", "ωB97M-V": 3.03, "PBE0-D3(BJ)": 2.92, "r²SCAN-D4": 2.71, "B2GP-PLYP-D3(BJ)": 3.54}], "agreement": {"margin": 0.05, "all methods": {"on_each_member's_sign": {"agree": 6, "disagree": 0}, "on_each_pair's_order": {"agree": 14, "disagree": 0, "too_close_to_tell": 1}}, "PBE0-D3(BJ) against ωB97M-V": {"on_each_member's_sign": {"agree": 6, "disagree": 0}, "on_each_pair's_order": {"agree": 14, "disagree": 0, "too_close_to_tell": 1}, "mean_difference": -0.095, "mean_absolute_difference_as_percent_of_the_mean_size": 3.2, "mean_absolute_difference_in_changes_between_members_as_percent_of_their_mean_size": 3.8}, "r²SCAN-D4 against ωB97M-V": {"on_each_member's_sign": {"agree": 6, "disagree": 0}, "on_each_pair's_order": {"agree": 14, "disagree": 0, "too_close_to_tell": 1}, "mean_difference": -0.25, "mean_absolute_difference_as_percent_of_the_mean_size": 8.3, "mean_absolute_difference_in_changes_between_members_as_percent_of_their_mean_size": 7.8}, "B2GP-PLYP-D3(BJ) against ωB97M-V": {"on_each_member's_sign": {"agree": 6, "disagree": 0}, "on_each_pair's_order": {"agree": 14, "disagree": 0, "too_close_to_tell": 1}, "mean_difference": 0.375, "mean_absolute_difference_as_percent_of_the_mean_size": 12.5, "mean_absolute_difference_in_changes_between_members_as_percent_of_their_mean_size": 7.6}, "CCSD(T) against ωB97M-V": {"on_each_member's_sign": {"agree": 5, "disagree": 0}, "on_each_pair's_order": {"agree": 9, "disagree": 0, "too_close_to_tell": 1}, "mean_difference": 0.19, "mean_absolute_difference_as_percent_of_the_mean_size": 6.4, "mean_absolute_difference_in_changes_between_members_as_percent_of_their_mean_size": 17.0}}}]}